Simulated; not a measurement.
{"series": "Guests in place of Al at the Σ9 (221)[1-10] symmetric tilt boundary of NiAl (CsCl type)", "what_changes": "the guest", "about": "These values are gathered from the members' own records, and the series may have further members that aren't given here. A pair of members is compared in the methods that have both. The methods disagree on it if two put it in opposite orders, each by more than any stated margin, and it's otherwise too close to tell if one is within that margin. Signs are counted likewise. A percentage is null where the mean size is within the margin. Agreement between methods doesn't show that they're right.", "quantities": [{"quantity": "segregation energy, in eV: the guest's lowest form at the boundary less its lowest in the bulk, so negative where it's bound", "methods_and_checks": [{"for": ["Si in place of Al", "P in place of Al", "S in place of Al", "Cl in place of Al", "Ti in place of Al", "Ni in place of Al", "Cu in place of Al", "Zr in place of Al", "Mo in place of Al", "Ru in place of Al", "Ta in place of Al", "W in place of Al"], "about": "r²SCAN relaxations, from a learned potential's search, with the other methods as single points on those structures, scaled to their own lattices. They're at 0 K, with one guest in a small periodic cell. A guest is kept to its named sort of site, in the bulk too, though it may prefer another. In our tests on 6 cases in conducting compounds, twice the area moved the lowest segregation energy by 0.03 eV on average (3% of the mean size, and at most 0.05 eV), and the change in the work of separation by 0.02 eV on average (2% of the mean size, and at most 0.03 eV). Harder searches on other potentials found a form over 0.05 eV lower, in the bulk or at the boundary, in 1 of 20 random cases, and on the faces in 1 of 20. The wider cells were of NiAl, RuAl and TiN, the searches were in those, ZrN and TaN, and neither had a silicide or an antisite. Too few measurements could be compared to pass or fail our segregation energies in conducting compounds. Against the only one, a loosely measured free energy in NiAl, r²SCAN bound the guest too strongly, by 438% of the measured size."}, {"for": ["Mn in place of Al", "Co in place of Al"], "about": "r²SCAN relaxations, from a learned potential's search, with the other methods as single points on those structures, scaled to their own lattices. They're at 0 K, with one guest in a small periodic cell. A guest is kept to its named sort of site, in the bulk too, though it may prefer another. In our tests on 6 cases in conducting compounds, twice the area moved the lowest segregation energy by 0.03 eV on average (3% of the mean size, and at most 0.05 eV), and the change in the work of separation by 0.02 eV on average (2% of the mean size, and at most 0.03 eV). Harder searches on other potentials found a form over 0.05 eV lower, in the bulk or at the boundary, in 1 of 20 random cases, and on the faces in 1 of 20. The wider cells were of NiAl, RuAl and TiN, the searches were in those, ZrN and TaN, and neither had a silicide or an antisite. Too few measurements could be compared to pass or fail our segregation energies in conducting compounds. Against the only one, a loosely measured free energy in NiAl, r²SCAN bound the guest too strongly, by 438% of the measured size."}], "members": [{"member": "Si in place of Al", "r²SCAN": -0.42, "PBEsol": -0.38, "RPBE": -0.4}, {"member": "P in place of Al", "r²SCAN": -1.03, "PBEsol": -0.91, "RPBE": -0.93}, {"member": "S in place of Al", "r²SCAN": -1.67, "PBEsol": -1.45, "RPBE": -1.36}, {"member": "Cl in place of Al", "r²SCAN": -1.73, "PBEsol": -1.5, "RPBE": -1.5}, {"member": "Ti in place of Al", "r²SCAN": -0.53, "PBEsol": -0.46, "RPBE": -0.45}, {"member": "Mn in place of Al", "r²SCAN": -0.16, "PBEsol": -0.12, "RPBE": -0.13}, {"member": "Co in place of Al", "r²SCAN": -0.21, "PBEsol": -0.29, "RPBE": -0.28}, {"member": "Ni in place of Al", "r²SCAN": -0.28, "PBEsol": -0.26, "RPBE": -0.25}, {"member": "Cu in place of Al", "r²SCAN": -0.12, "PBEsol": -0.1, "RPBE": -0.11}, {"member": "Zr in place of Al", "r²SCAN": -1.17, "PBEsol": -1.03, "RPBE": -0.97}, {"member": "Mo in place of Al", "r²SCAN": -0.92, "PBEsol": -0.82, "RPBE": -0.77}, {"member": "Ru in place of Al", "r²SCAN": -0.97, "PBEsol": -0.8, "RPBE": -0.82}, {"member": "Ta in place of Al", "r²SCAN": -0.79, "PBEsol": -0.7, "RPBE": -0.64}, {"member": "W in place of Al", "r²SCAN": -0.78, "PBEsol": -0.7, "RPBE": -0.64}], "agreement": {"margin": 0.05, "PBEsol against r²SCAN": {"on_each_member's_sign": {"agree": 14, "disagree": 0}, "on_each_pair's_order": {"agree": 85, "disagree": 0, "too_close_to_tell": 6}, "mean_difference": 0.09, "mean_absolute_difference_as_percent_of_the_mean_size": 13.2, "mean_absolute_difference_in_changes_between_members_as_percent_of_their_mean_size": 15.9}, "RPBE against r²SCAN": {"on_each_member's_sign": {"agree": 14, "disagree": 0}, "on_each_pair's_order": {"agree": 84, "disagree": 0, "too_close_to_tell": 7}, "mean_difference": 0.109, "mean_absolute_difference_as_percent_of_the_mean_size": 15.5, "mean_absolute_difference_in_changes_between_members_as_percent_of_their_mean_size": 19.3}}}, {"quantity": "change in the ideal work of separation, in eV for each guest, when the boundary is parted into two free faces, with the guest in its lowest form on or just under either face", "methods_and_checks": [{"for": ["Si in place of Al", "P in place of Al", "S in place of Al", "Cl in place of Al", "Ti in place of Al", "Ni in place of Al", "Cu in place of Al", "Zr in place of Al", "Mo in place of Al", "Ru in place of Al", "Ta in place of Al", "W in place of Al"], "about": "r²SCAN relaxations, from a learned potential's search, with the other methods as single points on those structures, scaled to their own lattices. They're at 0 K, with one guest in a small periodic cell. A guest is kept to its named sort of site, in the bulk too, though it may prefer another. In our tests on 6 cases in conducting compounds, twice the area moved the lowest segregation energy by 0.03 eV on average (3% of the mean size, and at most 0.05 eV), and the change in the work of separation by 0.02 eV on average (2% of the mean size, and at most 0.03 eV). Harder searches on other potentials found a form over 0.05 eV lower, in the bulk or at the boundary, in 1 of 20 random cases, and on the faces in 1 of 20. The wider cells were of NiAl, RuAl and TiN, the searches were in those, ZrN and TaN, and neither had a silicide or an antisite. Too few measurements could be compared to pass or fail our changes to cohesion in conducting compounds. r²SCAN had the right sign for 0 of 2 guests that mechanical tests find to strengthen NiAl's boundaries, or for 2 of 2 with the guest left where the cut finds it. No other compound was checked."}, {"for": ["Mn in place of Al", "Co in place of Al"], "about": "r²SCAN relaxations, from a learned potential's search, with the other methods as single points on those structures, scaled to their own lattices. They're at 0 K, with one guest in a small periodic cell. A guest is kept to its named sort of site, in the bulk too, though it may prefer another. In our tests on 6 cases in conducting compounds, twice the area moved the lowest segregation energy by 0.03 eV on average (3% of the mean size, and at most 0.05 eV), and the change in the work of separation by 0.02 eV on average (2% of the mean size, and at most 0.03 eV). Harder searches on other potentials found a form over 0.05 eV lower, in the bulk or at the boundary, in 1 of 20 random cases, and on the faces in 1 of 20. The wider cells were of NiAl, RuAl and TiN, the searches were in those, ZrN and TaN, and neither had a silicide or an antisite. Too few measurements could be compared to pass or fail our changes to cohesion in conducting compounds. r²SCAN had the right sign for 0 of 2 guests that mechanical tests find to strengthen NiAl's boundaries, or for 2 of 2 with the guest left where the cut finds it. No other compound was checked."}], "members": [{"member": "Si in place of Al", "r²SCAN": -0.46, "PBEsol": -0.36, "RPBE": -0.31}, {"member": "P in place of Al", "r²SCAN": -1.21, "PBEsol": -1.05, "RPBE": -0.99}, {"member": "S in place of Al", "r²SCAN": -2.19, "PBEsol": -1.9, "RPBE": -1.94}, {"member": "Cl in place of Al", "note": "A form that counts on the faces moves three or more of the host's atoms by over 0.6 Å in this narrow cell, so its energy may depend on the coverage. ", "r²SCAN": -4.09, "PBEsol": -3.67, "RPBE": -3.65}, {"member": "Ti in place of Al", "r²SCAN": 0.2, "PBEsol": 0.2, "RPBE": 0.19}, {"member": "Mn in place of Al", "r²SCAN": -0.12, "PBEsol": 0.05, "RPBE": -0.02}, {"member": "Co in place of Al", "r²SCAN": -0.04, "PBEsol": 0.07, "RPBE": -0.02}, {"member": "Ni in place of Al", "r²SCAN": 0.02, "PBEsol": 0.03, "RPBE": 0.0}, {"member": "Cu in place of Al", "r²SCAN": -0.05, "PBEsol": 0.0, "RPBE": -0.2}, {"member": "Zr in place of Al", "r²SCAN": -0.04, "PBEsol": -0.01, "RPBE": 0.0}, {"member": "Mo in place of Al", "r²SCAN": 0.08, "PBEsol": 0.04, "RPBE": 0.11}, {"member": "Ru in place of Al", "r²SCAN": 0.18, "PBEsol": 0.18, "RPBE": 0.21}, {"member": "Ta in place of Al", "r²SCAN": 0.09, "PBEsol": 0.09, "RPBE": 0.1}, {"member": "W in place of Al", "r²SCAN": 0.1, "PBEsol": 0.1, "RPBE": 0.12}], "agreement": {"margin": 0.05, "PBEsol against r²SCAN": {"on_each_member's_sign": {"agree": 8, "disagree": 0, "too_close_to_tell": 6}, "on_each_pair's_order": {"agree": 68, "disagree": 1, "too_close_to_tell": 22}, "mean_difference": 0.0929, "mean_absolute_difference_as_percent_of_the_mean_size": 15.6, "mean_absolute_difference_in_changes_between_members_as_percent_of_their_mean_size": 12.8}, "RPBE against r²SCAN": {"on_each_member's_sign": {"agree": 9, "disagree": 0, "too_close_to_tell": 5}, "on_each_pair's_order": {"agree": 78, "disagree": 1, "too_close_to_tell": 12}, "mean_difference": 0.0807, "mean_absolute_difference_as_percent_of_the_mean_size": 16.8, "mean_absolute_difference_in_changes_between_members_as_percent_of_their_mean_size": 14.3}}}]}